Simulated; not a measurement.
{"formula": "Ba3Au9Sn2", "space_group": "Immm", "property": "plasma frequency and Fermi velocity", "method": {"name": "r²SCAN", "program": "The DFT code and BoltzTraP2 26.3.1", "known_error": "In our tests on 28 metals, its plasma frequencies missed the measured ones by 13% in the median and were mostly too high, most of all in the magnets Fe and FeSn, at 1.7 and 2.6 times the measured."}, "notes": ["BoltzTraP2 interpolated the bands from 282 irreducible k-points. The sums over the Fermi surface are at 300 K, without spin–orbit coupling. The plasma frequency is Drude's, unscreened. All electrons are taken to have one mean free path λ, which isn't calculated. Correlations that make electrons heavier are left out."], "values": {"plasma_frequency_eV": 3.58, "rms_fermi_velocity_1e5_m_per_s": 6.11, "resistivity_times_mean_free_path_1e-16_ohm_m2": 26.1, "lowest_plasma_frequency_eV": 3.22, "highest_plasma_frequency_eV": 3.93, "resistivity_times_mean_free_path_along_best_axis_1e-16_ohm_m2": 21.3, "resistivity_times_mean_free_path_along_worst_axis_1e-16_ohm_m2": 31.1}, "structure": {"cell": {"a": 4.812, "b": 9.873, "c": 14.528}, "sites": [["Ba", "2a", 0, 0, 0], ["Ba", "4i", 0, 0, 0.2858], ["Au", "2d", 0.5, 0, 0.5], ["Au", "8l", 0, 0.2871, 0.1361], ["Au", "8l", 0, 0.3596, 0.3462], ["Sn", "4h", 0, 0.1813, 0.5]], "relaxed_in": "r²SCAN", "starting_structure": "a calculated one from the Alexandria database"}, "ground_state": {"method": "r²SCAN", "program": "dft", "energy_above_hull_meV_per_atom": 57, "magnetic_order": "none"}, "notes_on_the_results": {"notes": ["The plasma frequency is 3.93 eV along a, 3.55 along b and 3.22 along c, with a root mean square of 3.58. On their own k-mesh, these sums have 0.32 states per eV and atom at the Fermi level.", "The resistivity times λ is 21.3 × 10⁻¹⁶ Ω m² along a, 27.9 along b and 31.1 along c, with a harmonic mean of 26.1."]}, "run_times": {"this_property": ["r²SCAN single point with band energies, 5 runs (14 atoms, 135 k-points): from 17 s (bands at 54 k-points) to 1.9 min (bands at 282 k-points) on 16 vCPUs, summing to 3.8 min.", "BoltzTraP2, band interpolation and Boltzmann transport, 3 runs (14 atoms, 6 bands): from 6 s (54 irreducible k-points) to 10 s (282 irreducible k-points) on 4 vCPUs (AMD EPYC), summing to 24 s.", "Together these used 62 vCPU-minutes."]}}